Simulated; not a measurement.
{"formula": "KSc(C2O4)2·2H2O", "space_group": "P6_222", "property": "refractive index and optical absorption", "method": {"name": "r²SCAN+rVV10 by independent particles, moved to HSE06's gap, without excitons, local fields, phonons or spin–orbit coupling", "program": "dft", "known_error": "In our tests on 54 crystals with direct gaps over 1.2 eV, it missed the refractive index measured below the gap by 3% on average, while Abbe numbers were about a quarter too high, and absorption near the edge was often only half the measured."}, "notes": ["The remaining notes are on the crystal's structure and ground state.", "The gap in r²SCAN+rVV10 is typically 20 to 30% too narrow, by our tests."], "structure": {"cell": {"a": 8.764, "c": 11.54}, "sites": [["K", "3a", 0, 0, 0], ["Sc", "3c", 0.5, 0, 0], ["H", "12k", 0.0989, 0.3449, 0.1841], ["C", "6j", 0.2084, 0.4168, 0.5], ["C", "6j", 0.3091, 0.6182, 0.5], ["O", "6h", 0.229, 0, 0.5], ["O", "12k", 0.079, 0.3422, 0.5666], ["O", "12k", 0.2417, 0.552, 0.7746]], "relaxed_in": "r²SCAN+rVV10", "starting_structure": "a calculated one from the Materials Project"}, "values": {"refractive_index_at_long_wavelengths": 1.54, "electronic_permittivity": 2.38, "refractive_index_at_589_nm": 1.56, "refractive_index_at_589_nm_by_polarisation": {"across c": 1.57, "along c": 1.55}, "birefringence_at_long_wavelengths": 0.023, "birefringence_at_589_nm": 0.023, "abbe_number": 44, "onset_of_direct_absorption_at_1_per_μm_eV": 5.44, "onset_above_band_gap_eV": 0.3, "onset_of_direct_absorption_at_10_per_μm_eV": 5.95, "direct_absorption_at_589_nm_per_μm": 0, "efficiency_of_an_ideal_solar_cell_0.5_μm_thick_by_direct_absorption_percent": 0.0}, "ground_state": {"method": "r²SCAN+rVV10", "program": "dft", "energy_above_hull_meV_per_atom": 62, "magnetic_order": "none"}, "notes_on_the_results": {"notes": ["Every transition is moved up by 1.35 eV, which makes the least direct gap 5.20 eV, as in HSE06. The band gap in HSE06 is 5.14 eV, and without phonons nothing is absorbed between the two.", "The transition across r²SCAN+rVV10's least direct gap, at L, is forbidden or nearly so: its Kane energy 2|p|²/m is under 0.01 eV. The first transition at that point whose mean Kane energy is 1 eV or more lies 1.20 eV higher.", "The polarisations' onsets lie close together: their spread, from where one reaches 1 per μm to where all do, is 0.04 eV.", "Up to 12 eV, the mean ε₂, smoothed by 0.1 eV, has peaks of 1.6 at 6.7 eV, 2.1 at 8.1 eV, 2.5 at 9.6 eV and 1.7 at 10.9 eV.", "The onsets share the error of HSE06's gap. In our tests on crystals other than halides to which it gave 4 to 6 eV, HSE06 missed 14 measured band gaps by 0.4 eV on average, nearly always too narrow, and 28 edges of absorption by as much, either way."]}, "run_times": {"this_property": ["HSE06 single point with band energies (60 atoms, 18 k-points, bands at 3 k-points): 64 s on 32 vCPUs (AMD EPYC).", "r²SCAN+rVV10 single point with independent-particle optics (60 atoms, 48 k-points, 334 bands, k·p interpolation between the k-points): 67 s on 16 vCPUs (AMD EPYC).", "r²SCAN+rVV10 single point with independent-particle optics (60 atoms, 48 k-points, 1 k-point for the optics, 114 empty bands): 41 s on 16 vCPUs (AMD EPYC).", "Together these used 63 vCPU-minutes."]}}